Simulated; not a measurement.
{"formula": "Mg5Rh6Bi", "space_group": "Cmmm", "property": "Bader charges", "method": {"name": "r²SCAN, with Bader's analysis of the density", "program": "our DFT code", "known_error": "In our tests on over 100 crystals, our DFT code's and VASP's mean charges of an element differed by 0.01 e in the median, and by about 0.3 e at most, in perchlorates, where our DFT code's match a calculation with all the electrons."}, "notes": ["Sites are numbered by element in the order of the structure's list, and are given only where an element's atoms differ by 0.05 e or more.", "A Bader charge is not an oxidation state: in a salt it's usually smaller, and in an alloy it also counts how the atoms share the space.", "Our own script averages the atoms' charges, and gives any maximum of the density on a bond between two like atoms of a non-metal or metalloid to those atoms.", "Electrons between the atoms, as in an electride, count as an atom's unless the density has a maximum there.", "The values leave out spin–orbit coupling."], "structure": {"cell": {"a": 4.433, "b": 13.274, "c": 6.249}, "sites": [["Mg", "2a", 0, 0, 0], ["Mg", "4i", 0, 0.3335, 0], ["Mg", "4j", 0, 0.3277, 0.5], ["Rh", "4l", 0, 0.5, 0.2475], ["Rh", "8n", 0, 0.1666, 0.247], ["Bi", "2d", 0, 0, 0.5]], "relaxed_in": "r²SCAN", "starting_structure": "a calculated one from the Alexandria database"}, "values": {"mean_charges_e": {"Mg": 1.59, "Rh": -1.38, "Bi": 0.33}, "charges_of_unlike_sites_e": {"Rh1": -1.25, "Rh2": -1.45}, "mean_basin_volumes_Å3": {"Mg": 5.2, "Rh": 23.2, "Bi": 18.8}}, "ground_state": {"method": "r²SCAN", "program": "our DFT code", "energy_above_hull_meV_per_atom": 0, "magnetic_order": "none"}, "run_times": {"this_property": ["Our DFT code, r²SCAN single point with Bader charges (12 atoms, 480 k-points): 44 s on 4 vCPUs (AMD EPYC)."]}}